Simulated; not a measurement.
{"formula": "Ba2HgF6", "space_group": "Immm", "property": "spin–orbit splittings at the band edges", "method": {"name": "r²SCAN with spin–orbit coupling", "program": "dft", "known_error": "In our tests on 11 semiconductors with no atom heavier than tellurium, r²SCAN's split-off energies were typically 5% under the measured ones (in Carrier and Wei, arXiv:cond-mat/0403409), while its gaps are usually too narrow, and its spin splittings have had only one test against measurement (Sakano et al., arXiv:1205.3005)."}, "notes": ["The bands, and so the gap, were made self-consistent with spin–orbit coupling, with no atom moved.", "The crystal has an inversion, which with time reversal keeps every level twofold, so no band's spins are split.", "Coordinates of k are in the reciprocal axes of the conventional cell.", "The remaining notes are on the crystal's structure and ground state.", "The gap of a halide in r²SCAN is typically 25 to 35% too narrow, by our tests.", "With spin–orbit coupling a gap in r²SCAN is usually too narrow, so it needn't be nearer the real one than the gap without."], "caution": "The crystal's structure or ground state is in some doubt; see the notes after the results.", "structure": {"cell": {"a": 4.257, "b": 5.994, "c": 12.566}, "sites": [["Ba", "4i", 0, 0, 0.337], ["Hg", "2a", 0, 0, 0], ["F", "4h", 0, 0.274, 0.5], ["F", "8l", 0, 0.2365, 0.1554]], "relaxed_in": "r²SCAN", "starting_structure": "a calculated one from the Alexandria database"}, "values": {"r²SCAN_gap_without_the_coupling_eV": 3.71, "r²SCAN_gap_with_the_coupling_eV": 3.56, "valence_top_at": "zone-boundary point k = (0, 0, 1)", "conduction_bottom_at": "Γ", "valence_spin_splitting_meV": 0, "valence_spin_splitting_coefficient_α_eV_Å": 0, "conduction_spin_splitting_meV": 0, "conduction_spin_splitting_coefficient_α_eV_Å": 0}, "ground_state": {"method": "r²SCAN", "program": "dft", "energy_above_hull_meV_per_atom": 42, "magnetic_order": "none"}, "notes_on_the_results": {"notes": ["Without the coupling, neither edge is a threefold level that lies clear of the other bands, so no split-off energy is given.", "The remaining notes are on the crystal's structure and ground state.", "The crystal lies 42 meV per atom above another structure of this formula, one from our own calculations in space group P-3."]}, "run_times": {"this_property": ["r²SCAN+SOC single point with band energies (9 atoms, 72 k-points, with a search for the band edges over many further k-points): 13 s on 16 vCPUs (Intel Xeon)."]}}